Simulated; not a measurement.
{"formula": "RbNb2PSe10", "space_group": "Pc", "property": "spin–orbit splittings at the band edges", "method": {"name": "r²SCAN with spin–orbit coupling", "program": "dft", "known_error": "In our tests on 11 semiconductors with no atom heavier than tellurium, r²SCAN's split-off energies were typically 5% under the measured ones (in Carrier and Wei, arXiv:cond-mat/0403409), while its gaps are usually too narrow, and its spin splittings have had only one test against measurement (Sakano et al., arXiv:1205.3005)."}, "notes": ["The bands, and so the gap, were made self-consistent with spin–orbit coupling, with no atom moved.", "Coordinates of k are in the reciprocal axes of the conventional cell.", "The remaining notes are on the crystal's structure and ground state.", "The gap in r²SCAN+rVV10 is typically 20 to 30% too narrow, by our tests."], "structure": {"cell": {"a": 7.362, "b": 7.817, "c": 13.591, "beta": 106.35}, "sites": [["Rb", "2a", 0, 0.0159, 0], ["Nb", "2a", 0.4416, 0.4367, 0.2689], ["Nb", "2a", 0.4509, 0.4426, 0.9757], ["P", "2a", 0.5949, 0.0901, 0.1479], ["Se", "2a", 0.1828, 0.3579, 0.3588], ["Se", "2a", 0.1836, 0.3598, 0.8105], ["Se", "2a", 0.1858, 0.4416, 0.0834], ["Se", "2a", 0.384, 0.0955, 0.236], ["Se", "2a", 0.399, 0.3299, 0.6164], ["Se", "2a", 0.4612, 0.0848, 0.9795], ["Se", "2a", 0.6983, 0.3418, 0.4427], ["Se", "2a", 0.7073, 0.3578, 0.164], ["Se", "2a", 0.7199, 0.3827, 0.8832], ["Se", "2a", 0.8049, 0.1053, 0.7009]], "relaxed_in": "r²SCAN+rVV10", "starting_structure": "a measured one from the Crystallography Open Database"}, "values": {"r²SCAN_gap_without_the_coupling_eV": 1.13, "r²SCAN_gap_with_the_coupling_eV": 1.13, "valence_top_at": "near k = (0.46, 0.08, −0.58)", "conduction_bottom_at": "near k = (0.45, 0.24, −0.04)", "valence_spin_splitting_meV": 2, "conduction_spin_splitting_meV": 11}, "ground_state": {"method": "r²SCAN+rVV10", "program": "dft", "energy_above_hull_meV_per_atom": 2, "magnetic_order": "none"}, "notes_on_the_results": {"notes": ["Without the coupling, neither edge is a threefold level that lies clear of the other bands, so no split-off energy is given.", "Spins at the valence edge: the band's two branches lie 2.1 meV apart. The edge lies 0.091 Å⁻¹ from the zone-boundary point k = (0.5, 0, −0.5), where time reversal makes them meet, and 14 meV higher than the band there. That is more than the splitting, so the edge has been moved by something else, and no linear coefficient describes it.", "Spins at the conduction edge: the band's two branches lie 11 meV apart. The edge is a valley away from the k-points at which time reversal makes them meet, so it has no linear coefficient. Of such points the band comes nearest to the edge at the zone-boundary point k = (0.5, 0, 0), 4.9 meV higher, near which its branches part by 2αk, with α of 0.07 eV Å roughly along [1 0 3], under 0.05 along [0 1 0], and next to nothing at right angles to both."]}, "run_times": {"this_property": ["r²SCAN single point (28 atoms, 12 k-points): 35 s on 4 vCPUs (AMD EPYC).", "r²SCAN single point (28 atoms, 60 k-points): 31 s on 16 vCPUs (AMD EPYC).", "r²SCAN single point with band energies, 3 runs (28 atoms, 12 k-points): from 29 s (bands at 15 k-points) to 66 s (bands at 61 k-points) on 16 vCPUs (AMD EPYC), summing to 2.6 min.", "r²SCAN+SOC single point with band energies (28 atoms, 12 k-points, with a search for the band edges over many further k-points): 5.8 min on 16 vCPUs (AMD EPYC).", "Together these used 2.4 vCPU-hours."]}}